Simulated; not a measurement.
{"formula": "SnS2", "space_group": "P-3m1", "property": "vacancy", "of": {"defect": "Sn vacancy", "charge": 0}, "method": {"name": "r²SCAN+rVV10 supercell, relaxed in a fixed cell", "program": "dft", "known_error": "In 25 pure metals the vacancy's energy was 0.3 eV from the measured one on average and up to 1.1 eV off, and five vacancies other than O's in compounds with a gap were 0.2 to 1.1 eV too low; no alloy or metallic compound was checked, and of magnetic compounds only two oxides, whose O vacancies were 0.3 and 0.9 eV too high."}, "notes": ["It is in a supercell of 72 atoms that repeats every 11.9 Å.", "In the compound the chemical potential of Sn is at most its element's, and wherever it is lower, the vacancy costs less by as much.", "Only the neutral defect was calculated, though in a crystal with a gap a charged one may cost less.", "The values leave out spin–orbit coupling.", "The remaining notes are on the crystal's structure and ground state.", "The gap in r²SCAN+rVV10 is typically 20 to 30% too narrow, by our tests."], "caution": "Some of these results are doubtful; see the notes after them.", "values": {"formation_energy_with_its_atom_put_in_its_element_eV": 3.96, "element_as": "grey Sn (space group Fd-3m)", "change_of_net_moment_muB": 0.0}, "structure": {"cell": {"a": 3.661, "c": 5.965}, "sites": [["Sn", "1a", 0, 0, 0], ["S", "2d", "1/3", "2/3", 0.2455]], "relaxed_in": "r²SCAN+rVV10", "starting_structure": "a calculated one from the Materials Project"}, "ground_state": {"method": "r²SCAN+rVV10", "program": "dft", "energy_above_hull_meV_per_atom": 0, "magnetic_order": "none"}, "notes_on_the_results": {"notes": ["With no atom moved, it would take 7.36 eV in a run without spin, and perhaps far less with spin.", "Relaxing moves the nearest atoms: 6 S by between 1.60 Å inwards and 0.14 Å outwards. That counts only the distance from the site, and the whole move is up to 2.25 Å. The distances that shorten by 0.4 Å or more, to under 3.6 Å, are 2 S–S from 3.66 to 2.10 Å, 2 S–S from 3.61 to 3.12 Å and 1 S–S from 5.14 to 3.30 Å.", "The crystal's gap in r²SCAN+rVV10 is 1.73 eV, and the vacancy leaves 2.0 electrons in it, about 0.7 eV above the valence band. Further filled levels lie up to about 0.3 eV above the valence band.", "A learned potential (PET-OMat) gave DFT its first guess. It also pushed the atoms around this vacancy to look for other minima, and the lowest that it reached in that way led DFT to the form that counts. Such a search can miss a still lower one. Four further starting structures for DFT had a new bond or two between the vacancy's anions. Those gave no clearly lower form. Also relaxed: the same site from a starting structure with bonded anions, 0.89 eV higher (its largest move is S's 0.76 Å, its shortest new contact is S–S at 2.15 Å and its highest filled level lies about 0.5 eV above the valence band); the same site from a starting structure with bonded anions, 1.27 eV higher (its largest move is S's 1.01 Å, its shortest new contact is S–S at 2.15 Å and its highest filled level lies about 0.5 eV above the valence band); the same site from a starting structure with bonded anions, 1.33 eV higher (its largest move is S's 0.92 Å, its shortest new contact is S–S at 1.91 Å and its highest filled level lies about 0.6 eV above the valence band); the same site from a starting structure with bonded anions, 1.70 eV higher; the same site from the undistorted crystal, 2.52 eV higher."]}, "run_times": {"this_property": ["The learned potential PET-OMat, relaxations of a supercell with a vacancy (71 atoms, 1 defect position): 54 s on 16 vCPUs (AMD EPYC).", "r²SCAN+rVV10 relaxation in a fixed cell, 8 runs (2×2×2 k-mesh): from 29 s (71 atoms, 5 steps) to 95 s (71 atoms, 10 steps) on 16 vCPUs (AMD EPYC), summing to 7.6 min.", "r²SCAN+rVV10 single point, 16 runs (71 atoms): from 20 s (2×2×2 k-mesh) to 62 s (2×2×2 k-mesh, spin-polarised) on 16 vCPUs (AMD EPYC), summing to 12 min.", "r²SCAN+rVV10 single point, 2 runs (3 atoms): 5 s (288 k-points) and 5 s (192 k-points) on 4 vCPUs (AMD EPYC).", "Together these used 5.5 vCPU-hours.", "Its runs, timed or not, include those on the perfect crystal, but not any shared ones behind its element's energy."]}}